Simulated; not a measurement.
{"formula": "Mg2CdTe3", "space_group": "Cc", "property": "band gap's change with temperature", "method": {"name": "the non-adiabatic theory of Allen, Heine and Cardona, with r²SCAN's electrons and harmonic phonons from displaced atoms in a supercell, and a learned potential's thermal expansion", "program": "VASP 6.6.1, with our DFT code for the Born charges, the electronic permittivity and the expansion's effect on the gap; UPET 0.3.1 for the learned potentials; phonopy 4.13.0 to test the phonons; and our own scripts for the force constants, the longest polar waves, Fröhlich's estimate and the expansion", "known_error": "In our tests on tetrahedral group IV, III–V and II–VI semiconductors, 12 slopes near 300 K were typically 12% off measurement, mostly too gentle, and 15 zero-point shifts 40% off (most against the values in Miglio et al., arXiv:2011.12765), mostly too large in size, but other crystals may err far more: in LiH the method missed nearly all of the gap's measured fall from 0 to 300 K."}, "notes": ["Each shift, and each change of the cell, is from the static crystal, whose atoms are at rest. A band edge's shift is positive upward in energy. The edges' wave vectors are the ground state's, and a real or warm crystal may order its valleys otherwise. Excitons, spin–orbit coupling and the phonons' anharmonicity are left out.", "The thermal expansion is by the quasi-harmonic approximation to first order, in the learned potential PET-OMAD, on a structure that the potential relaxed and DFT didn't. Its strains are put on the cell that is given, and DFT gives their effect on the gap.", "Such potentials' expansions are typically 10 to 20% off measurement, and sometimes far more, and they often err on which axis expands more.", "The phonons were calculated in one supercell, of 96 atoms and with one wave vector for its electrons, and interpolated to a mesh of 10×10×10, with a correction for longer polar waves.", "A broadening of the levels by 20 meV leaves the polar phonons' part of the slope unsure by about 20%, and usually too steep.", "The interpolation has the atoms' dipoles but not their quadrupoles, which overstates the piezoelectric coupling to sound, and can steepen the gap's fall by a few hundredths of a meV/K.", "With Te, spin–orbit coupling can change an edge and its shift.", "The vibrations are calculated without rVV10, in the cell that was relaxed with it.", "Fröhlich's binding, αħω, is what the field of the polar phonons alone would give a carrier at its band edge, and is only for comparison. Its mass is the square of the mean of √m over directions and over the edge's bands, a polar phonon's energy from the edge.", "The gap at 300 K is the ground state's gap without spin–orbit coupling plus the shift, so it has that gap's error.", "The remaining notes are on the crystal's structure and ground state.", "The gap in r²SCAN+rVV10 is typically 20 to 30% too narrow, by our tests.", "With spin–orbit coupling a gap in r²SCAN+rVV10 is usually too narrow, so it needn't be nearer the real one than the gap without."], "structure": {"cell": {"a": 7.914, "b": 13.713, "c": 7.921, "beta": 109.45}, "sites": [["Mg", "4a", 0, 0.0831, 0], ["Mg", "4a", 0.0017, 0.2495, 0.5001], ["Cd", "4a", 0.0016, 0.4161, 1.0007], ["Te", "4a", 0.3733, 0.0853, 0.122], ["Te", "4a", 0.3748, 0.2524, 0.6272], ["Te", "4a", 0.3806, 0.4166, 0.1272]], "relaxed_in": "r²SCAN+rVV10", "starting_structure": "a calculated one from the Alexandria database"}, "values": {"slope_at_300_K_meV_per_K": -0.78, "zero_point_shift_meV": -103, "shift_at_300_K_meV": -284, "change_from_0_to_300_K_meV": -181, "band_gap_at_300_K_in_r²SCAN+rVV10_eV": 2.11, "by_vibrations_at_a_fixed_lattice": {"slope_at_300_K_meV_per_K": -0.63, "zero_point_shift_meV": -81, "shift_at_300_K_meV": -233}, "by_thermal_expansion": {"slope_at_300_K_meV_per_K": -0.15, "zero_point_shift_meV": -22, "shift_at_300_K_meV": -51}, "valence_edge_at_a_fixed_lattice": {"at": "Γ", "slope_at_300_K_meV_per_K": 0.35, "zero_point_shift_meV": 49, "shift_at_300_K_meV": 130}, "conduction_edge_at_a_fixed_lattice": {"at": "Γ", "slope_at_300_K_meV_per_K": -0.29, "zero_point_shift_meV": -33, "shift_at_300_K_meV": -103}, "frohlich_coupling": {"hole": 1.1, "electron": 0.52}, "frohlich_binding_meV": {"hole": 31, "electron": 14}, "frohlich_mass_m_e": {"hole": 0.86, "electron": 0.18}, "mean_electronic_permittivity": 5.6, "mean_static_permittivity": 8.1, "mean_polar_phonon_meV": 28, "mean_phonon_meV": 18, "rms_displacement_along_one_axis_pm": {"Mg": {"0 K": 6.3, "300 K": 14.1}, "Cd": {"0 K": 4.8, "300 K": 15.0}, "Te": {"0 K": 4.4, "300 K": 12.9}}, "volume_change_in_a_learned_potential_percent": {"0 K": 0.51, "300 K": 1.18}, "axes_change_at_300_K_in_a_learned_potential_percent": {"a": 0.29, "b": 0.52, "c": 0.33}}, "ground_state": {"method": "r²SCAN+rVV10", "program": "our DFT code", "energy_above_hull_meV_per_atom": 2, "band_gap_eV": 2.4, "band_gap_with_spin_orbit_eV": 2.14, "magnetic_order": "none"}, "notes_on_the_results": {"notes": ["A second learned potential, PET-MAD, gives its own expansion, likewise of a structure that it relaxed, which moves the gap by −19 meV at 0 K and −38 meV at 300 K, with a slope of −0.116 meV/K.", "Halving that mesh moves the shifts at 0 and 300 K by 17 and 3 meV, and the slope by 0.06 meV/K.", "In VASP's runs for the vibrations, the gap between the wave vectors of the ground state's edges is 2.43 eV before any shift."]}, "run_times": {"this_property": ["Our DFT code, r²SCAN single point (12 atoms, 36 k-points): 19 s on 4 vCPUs (AMD EPYC).", "Our DFT code, r²SCAN DFPT permittivity and Born charges with their ground state (12 atoms, 36 k-points, further k-points of its own for the field's response): 88 s on 16 vCPUs (AMD EPYC).", "The learned potential PET-OMAD, relaxation, and quasi-harmonic phonons in supercells (12-atom unit cell): 2.1 min on 4 vCPUs (AMD EPYC).", "Our DFT code, r²SCAN+rVV10 single point, 7 runs (12 atoms, 96 k-points): 11 to 14 s each on 16 vCPUs (AMD EPYC), summing to 86 s.", "Our DFT code, r²SCAN+rVV10 single point with band energies, 7 runs (12 atoms, 3×3×3 k-mesh, bands at 48 k-points): 11 to 15 s each on 16 vCPUs (AMD EPYC), summing to 93 s.", "The learned potential PET-MAD, relaxation, and quasi-harmonic phonons in supercells (12-atom unit cell): 2.8 min on 4 vCPUs (AMD EPYC)."]}}